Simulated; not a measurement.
{"formula": "CsMnP4O12", "space_group": "P2_1", "property": "Bader charges", "method": {"name": "r²SCAN+U (U = 1.7 eV on Mn), with Bader's analysis of the density", "program": "our DFT code", "known_error": "In our tests on over 100 crystals, our DFT code's and VASP's mean charges of an element differed by 0.01 e in the median, and by about 0.3 e at most, in perchlorates, where our DFT code's match a calculation with all the electrons."}, "notes": ["Sites are numbered by element in the order of the structure's list, and are given only where an element's atoms differ by 0.05 e or more.", "A Bader charge is not an oxidation state: in a salt it's usually smaller, and in an alloy it also counts how the atoms share the space.", "Our own script averages the atoms' charges, and gives any maximum of the density on a bond between two like atoms of a non-metal or metalloid to those atoms.", "The remaining notes are on the crystal's structure and ground state.", "In our tests on oxides, the gap in r²SCAN with a U missed measured ones by 0.5 eV on average, and was about as often too wide as too narrow.", "r²SCAN+U can choose the wrong magnetic order, or give one to a crystal that really has none."], "caution": "The crystal's structure or ground state is in some doubt; see the notes after the results.", "structure": {"cell": {"a": 5.242, "b": 13.626, "c": 7.447, "beta": 102.32}, "sites": [["Cs", "2a", 0.1137, -0.0011, 0.3323], ["Mn", "2a", 0.0021, 0.2653, 0.0141], ["P", "2a", 0.2896, 0.6796, 0.3617], ["P", "2a", 0.3654, 0.3213, 0.4037], ["P", "2a", 0.4964, 0.9052, 0.9277], ["P", "2a", 0.5004, 0.6254, 0.0532], ["O", "2a", 0.1268, 0.2807, 0.2739], ["O", "2a", 0.135, 0.7602, 0.2456], ["O", "2a", 0.1594, 0.5904, 0.404], ["O", "2a", 0.2387, 0.897, 0.9769], ["O", "2a", 0.2467, 0.1327, 0.0038], ["O", "2a", 0.2736, 0.6817, 0.9394], ["O", "2a", 0.284, 0.3433, 0.9666], ["O", "2a", 0.337, 0.3757, 0.5675], ["O", "2a", 0.3967, 0.5147, 0.0425], ["O", "2a", 0.4431, 0.7283, 0.5477], ["O", "2a", 0.4684, 0.153, 0.7362], ["O", "2a", 0.4702, 0.8871, 0.7134]], "relaxed_in": "r²SCAN+U (U = 1.7 eV on Mn)", "starting_structure": "a measured one from the Crystallography Open Database"}, "values": {"mean_charges_e": {"Cs": 0.93, "Mn": 1.98, "P": 3.87, "O": -1.53}, "charges_of_unlike_sites_e": {"O1": -1.47, "O2": -1.46, "O3": -1.53, "O4": -1.53, "O5": -1.53, "O6": -1.48, "O7": -1.47, "O8": -1.52, "O9": -1.61, "O10": -1.6, "O11": -1.6, "O12": -1.6}, "mean_basin_volumes_Å3": {"Cs": 36.6, "Mn": 7.8, "P": 2.9, "O": 16.7}}, "ground_state": {"method": "r²SCAN+U", "program": "our DFT code", "energy_above_hull_meV_per_atom": 0, "magnetic_order": "ferromagnetic", "kind_of_order_is_decided_in_this_method": false}, "notes_on_the_results": {"notes": ["The remaining notes are on the crystal's structure and ground state.", "The magnetic order is undecided, since the lowest states are too close to rank with confidence."]}, "run_times": {"this_property": ["Our DFT code, r²SCAN+U single point with Bader charges (36 atoms, 80 k-points, spin-polarised): 2.0 min on 16 vCPUs (AMD EPYC)."]}}